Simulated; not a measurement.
{"formula": "Li2ZrO3", "space_group": "C2/c", "property": "relaxed structure and ground state", "method": {"name": "r²SCAN", "program": "VASP 6.6.1", "in_general": "The crystal is relaxed with density functional theory in VASP, a plane-wave PAW code, using r²SCAN, a meta-GGA functional, with spin. DFT starts from a learned potential's guess (PET-MAD or PET-OMat) where that lies near the starting structure, and from the starting structure too where the guess goes far. A few collinear magnetic orders are tried wherever a moment survives, and the relaxation keeps the starting symmetry unless such an order lowers it. All this is at 0 K, for perfectly ordered crystals, without zero-point energy, spin–orbit coupling, a Hubbard U or long-range dispersion forces. VASP gives the energies, forces and stresses, and our own optimiser moves the atoms and the cell, with the stress corrected for the finite cutoff."}, "values": {"volume_Å3_per_atom": 10.1, "density_g_per_cm3": 4.2, "formation_energy_eV_per_atom": -2.968, "cohesive_energy_eV_per_atom": 5.84, "band_gap_eV": 4.46, "least_direct_gap_eV": 4.48, "magnetic_order": "none"}, "structure": {"cell": {"a": 5.364, "b": 9.035, "c": 5.391, "beta": 111.92}, "sites": [["Li", "4e", 0, 0.2416, 0.25], ["Li", "4e", 0, 0.9249, 0.25], ["Zr", "4e", 0, 0.5914, 0.25], ["O", "4c", 0.25, 0.25, 0], ["O", "8f", 0.2311, 0.4242, 0.5121]], "relaxed_in": "r²SCAN", "starting_structure": "a calculated one from the Materials Project", "before_relaxation": {"space_group": "C2/c", "cell": {"a": 5.349, "b": 9.029, "c": 5.385, "beta": 111.78}, "sites": [["Li", "4e", 0, 0.2403, 0.25], ["Li", "4e", 0, 0.9242, 0.25], ["Zr", "4e", 0, 0.5913, 0.25], ["O", "4c", 0.25, 0.25, 0], ["O", "8f", 0.2321, 0.4241, 0.5117]]}}, "notes_on_the_results": {"notes": ["Relaxed Li₂ZrO₃: space group C2/c, 12 atoms in the primitive cell, 10.10 Å³ per atom, 4.20 g/cm³", "Neighbours: Li1 has 6 O (2 at 2.14, 2 at 2.22 and 2 at 2.23 Å) [LiO₆ octahedron, angles 84 to 95°]. Li2 has 6 O (2 at 2.05, 2 at 2.18 and 2 at 2.37 Å) [LiO₆ octahedron, uneven bonds, angles 86 to 97°]. Zr has 6 O (2 at 2.08, 2 at 2.09 and 2 at 2.12 Å) [ZrO₆ octahedron, angles 83 to 93°]. O1 has 2 Zr at 2.08 Å and 4 Li (2 at 2.18 and 2 at 2.23 Å). O2 has 4 Li at 2.05 to 2.37 Å and 2 Zr at 2.09 and 2.12 Å. The shortest Li–Li distance is 2.86 Å, Li–Zr 3.01 Å and Zr–Zr 3.16 Å.", "Formation energy: −2.968 eV per atom, from bcc Li (space group Im-3m), ω-Zr (space group P6/mmm, lower in r²SCAN than its usual form) and O₂ molecules.", "Cohesive energy: 5.84 eV per atom, from free atoms. The elements' own are Li 1.58, Zr 5.68, O 2.81.", "Magnetism: no moments survive from a start with parallel spins.", "Band gap (r²SCAN): 4.46 eV, indirect, from Γ to the zone-boundary point k = (0, 1, 0). The least direct gap is 4.48 eV, at the zone-boundary point k = (0, 1, 0). Here k is in the reciprocal axes of the conventional cell."]}, "run_times": {"this_calculation": ["VASP, r²SCAN single point, 2 runs (12 atoms): 3.3 min (36 k-points, spin-polarised, light settings) and 5.7 min (180 k-points) on 4 vCPUs (AMD EPYC).", "The learned potential PET-OMat, finite-difference Hessian to precondition DFT's relaxation (12 atoms): 10 s on 4 vCPUs (Intel Xeon).", "VASP, r²SCAN relaxation (12 atoms, 36 k-points, 3 steps): 2.3 min on 16 vCPUs (Intel Xeon).", "VASP, r²SCAN single point with band energies (12 atoms, 84 k-points, bands at 160 k-points): 3.0 min on 16 vCPUs (Intel Xeon).", "Together these used 2.0 vCPU-hours."]}}